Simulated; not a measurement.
{"formula": "SnSe", "space_group": "Cmcm", "property": "point defect", "of": {"defect": "Br on Se's site"}, "method": {"name": "HSE06 supercell at one k-point, with the atoms held where r²SCAN+rVV10 left them after a search in PBEsol, and corrected for its size", "program": "VASP 6.6.1, with our DFT code for the band gap and the permittivities, and pydefect 0.10.1 for the correction", "known_error": "Twenty donors' levels were 0.13 eV from measured ones on average, but the eight deeper than 0.1 eV were 0.3 off and the worst 1.2."}, "notes": ["Charges from +1 to −1 were calculated, in a supercell of 48 atoms whose images lie 11.8 Å apart. There, at one mean-value k-point, away from Γ, VASP relaxed eight defect structures with PBEsol, and then, with r²SCAN+rVV10, the best at each charge that the defect held. A relaxation stops, often at its first step in the second functional, once it is predicted to gain under 4 meV more in the first or 8 meV in the second, and that gain is counted. One that runs out of steps may have up to 50 meV left. The size correction (after Kumagai and Oba) uses a static permittivity taken as 21 to over 200 by axis. In our DFT code's perturbation theory with r²SCAN a polar vibration is imaginary, at 68i cm⁻¹, so the crystal has no static permittivity of its own, and that vibration is taken as real and very soft.", "Only the nearest neighbours are listed, so longer bonds may be left out.", "A shallow level's depth isn't the hybrid's own, since the model takes its mass and permittivity from the study in r²SCAN.", "The remaining notes are on the crystal's structure and ground state.", "A real form can lie above another if it is made at high pressure or temperature. DFT can also misrank two forms, as r²SCAN puts rutile above anatase, and hcp Co above bcc."], "caution": "Some of these results are doubtful; see the notes after them.", "values": {"host_band_gap_eV": 0.48, "stable_charges": [1, 0], "transition_levels": [{"charges": "+1/0", "above_valence_band_eV": 0.48, "below_conduction_band_eV": 0.0, "kind": "shallow donor"}]}, "structure": {"cell": {"a": 4.249, "b": 11.787, "c": 4.224}, "sites": [["Sn", "4c", 0, 0.1252, 0.25], ["Se", "4c", 0, 0.3547, 0.25]], "relaxed_in": "r²SCAN+rVV10", "starting_structure": "a calculated one from the Materials Project"}, "ground_state": {"method": "r²SCAN+rVV10", "program": "our DFT code", "energy_above_hull_meV_per_atom": 20, "magnetic_order": "none"}, "notes_on_the_results": {"notes": ["By its imaginary polar vibration the perfect crystal would distort at 0 K, and these numbers are for the undistorted form.", "VASP then ran HSE06 on two of the defect's structures and on the perfect cell, with the atoms held. Those are the states that were stable in r²SCAN or might become so, and the hybrid hasn't tested any other charge. The valence-band top is the perfect cell's highest level, moved by r²SCAN's step from its k-point to the true top, and the gap of 0.5 eV is HSE06's by our DFT code. These values leave out spin–orbit coupling, which narrows the ground state's gap by 0.03 eV.", "As the Fermi level rises through the gap, the defect's charge goes from +1 to 0. (+1/0) is shallow: no deeper state of its electron was found, and a hydrogen-like model with a calculated band mass of 0.2 free-electron masses binds it by under 0.01 eV. No negative state was found to be stable in the gap.", "Counting from the valence-band top, the study from r²SCAN+rVV10's energies, in the same gap, has (+1/0) shallow, under 0.01 eV from the conduction-band bottom by a hydrogen-like model.", "At a charge of +1, it has 5 Sn at 2.92 to 3.40 Å, where Se had 5 Sn at 2.70 to 3.01 Å.", "In HSE06 some of the charge is in a band at a charge of 0, so that state is left out.", "At a charge of −1 the extra electrons spread widely from each of the search's usual starting structures that settled in PBEsol, whose conduction band lies too low. So four distorted starting structures were relaxed again at a k-point where that band lies 0.37 eV higher. None gave a settled structure with those electrons localised in the gap. A DX centre isn't ruled out.", "These further numbers aren't settled. A state at a charge of 0 isn't counted, since some of the charge is in a band. If it is counted, then by HSE06's own states, at +1 and 0, (+1/0) lies 0.58 eV inside the conduction band. The energy of so spread an electron depends on the cell. At its one k-point, the perfect crystal's lowest empty level lies 0.79 eV above the conduction-band bottom, and the electron gains up to 0.10 eV by exchange with itself.", "The remaining notes are on the crystal's structure and ground state.", "The crystal lies 20 meV per atom above another structure of this formula, one from the Materials Project in space group Pnma.", "In r²SCAN+rVV10, a gap as narrow as this crystal's is often half the real one, or less."]}, "run_times": {"this_property": ["Our DFT code, r²SCAN single point, 2 runs (4 atoms): 4 s (120 k-points) and 7 s (420 k-points) on 4 vCPUs (AMD EPYC).", "Our DFT code, r²SCAN single point with band energies, 4 runs (4 atoms): from 5 s (192 k-points, bands at 4 k-points) to 12 s (216 k-points, bands at 203 k-points) on 4 vCPUs (AMD EPYC), summing to 30 s.", "Our DFT code, HSE06 single point with band energies (4 atoms, 189 k-points, bands at 10 k-points): 87 s on 16 vCPUs (AMD EPYC).", "Our DFT code, r²SCAN DFPT Γ-point phonons, permittivity and Born charges with their ground state (4 atoms, 420 k-points, 990-point k-mesh for the density and further k-points of its own for the field's response): 77 s on 16 vCPUs (AMD EPYC).", "pydefect, finite-size charge corrections, 8 runs: 3 to 4 s each on 4 vCPUs (AMD EPYC), summing to 25 s.", "Its runs, timed or not, include those on the perfect crystal, and the semilocal search for the defect's structures."]}}